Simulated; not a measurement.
{"formula": "Ag2Sn3I8", "space_group": "C2/m", "property": "Mössbauer parameters", "of": {"nucleus": "119Sn"}, "method": {"name": "r²SCAN+rVV10", "program": "dft", "known_error": "In our tests its isomer shifts missed 27 measured ones by 0.12 mm/s on average, and its splittings were typically a quarter off, and too large for tin(II)."}, "notes": ["The parameters are for atoms at rest. Velocities are for the γ ray of 23.87 keV. The splitting has the sign of eQVzz, for the excited level's tabulated quadrupole moment Q of −132 mb (Stone, IAEA, INDC(NDS)-0833, 2021). A site's number counts its element's sites in the structure's order.", "The isomer shift is against CaSnO₃ or SnO₂, from the density at the nucleus by a straight line that is fitted to the measured shifts of 27 sites. How well it ranks similar crystals hasn't been tested.", "Spin–orbit coupling is left out, which can move the gradients at and beside Sn and I. In our tests it moved some heavy elements' by next to nothing, and Bi's in Bi₂Se₃ by over half.", "Where the asymmetry is near 1, the signs and Vzz's axis say little.", "The remaining notes are on the crystal's structure and ground state.", "r²SCAN+rVV10 puts Cu's and Ag's filled d levels too high, so such a compound's gap is typically 1 to 2 eV too narrow, and can close.", "With spin–orbit coupling a gap in r²SCAN+rVV10 is usually too narrow, so it needn't be nearer the real one than the gap without."], "values": {"sites": {"Sn1": {"isomer_shift_mm_per_s": 4.06, "quadrupole_splitting_mm_per_s": -0.12, "Vzz_1e21_V_per_m2": 1.44, "asymmetry": 0.29, "Vzz_axis": "towards a neighbouring I"}, "Sn2": {"isomer_shift_mm_per_s": 4.06, "quadrupole_splitting_mm_per_s": 0.09, "Vzz_1e21_V_per_m2": 0.97, "asymmetry": 0.98}}, "mean_isomer_shift_mm_per_s": 4.06}, "structure": {"cell": {"a": 15.082, "b": 9.041, "c": 7.847, "beta": 110.45}, "sites": [["Ag", "4i", 0.3954, 0, 0.9343], ["Sn", "2a", 0, 0, 0], ["Sn", "4h", 0, 0.2484, 0.5], ["I", "4i", 0.1341, 0, 0.7612], ["I", "4i", 0.3689, 0, 0.2652], ["I", "8j", 0.1317, 0.2401, 0.2619]], "relaxed_in": "r²SCAN+rVV10", "starting_structure": "a calculated one from the Alexandria database"}, "ground_state": {"method": "r²SCAN+rVV10", "program": "dft", "energy_above_hull_meV_per_atom": 20, "magnetic_order": "none"}, "notes_on_the_results": {"notes": ["At Sn2 the asymmetry is so near 1 that the quadrupole splitting and Vzz have no sign.", "By Löwdin's projections, Sn1's valence shell holds 1.98 s and 1.68 p electrons, of which the p orbital along the axis of Vzz holds 0.55 electrons, and the two across it 0.56 each on average; Sn2's valence shell holds 1.98 s and 1.67 p electrons, of which the p orbital along the axis of Vzz holds 0.56 electrons, and the two across it 0.55 each on average. These counts move charge from anions to cations, so they compare only between sites with like neighbours, and to about 0.03 electron. In our tests an imbalance of under 0.2 electron followed the gradient poorly. In a few test crystals an s electron was worth about +3.6 mm/s of shift, and a p electron −0.4."]}, "run_times": {"this_property": ["r²SCAN+rVV10 single point with electric field gradients (13 atoms, 80 k-points): 18 s on 16 vCPUs (Intel Xeon).", "r²SCAN+rVV10 single point (13 atoms, 80 k-points): 24 s on 16 vCPUs (Intel Xeon).", "Together these used 11 vCPU-minutes."]}}